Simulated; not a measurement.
{"formula": "Mn2Ni9Ga", "space_group": "P4/mmm", "property": "orbital make-up of the electronic states", "method": {"name": "r²SCAN, with Löwdin's projections of the states", "program": "our DFT code", "known_error": "In our tests on 61 crystals, our DFT code and VASP agreed within 0.05 eV on a centre and 1 point on a share nine times in ten, but another choice of orbitals often changes a share by 10 to 60% of itself, and typically moves a centre by 0.1 eV, or by 0.3 for an early metal's d and 0.7 for a metal's p."}, "notes": ["Our DFT code projects the states on free atoms' orbitals, made orthogonal by Löwdin's method, and our own script averages over energy, so counts and shares are approximate.", "A shell's centre is the mean energy of the middle 80% of its filled states, over all its element's atoms, and its marks are the means around their 10% and 90% points. Its count includes its share of the bonds, so a formally empty shell has one too.", "Energies are from the Fermi level, and states are counted down to −12 eV, or −17 for Ga 4s and Ga 4p. A shell may have gaps between its marks, so its centre is a mean and needn't be a level. Weight in a distant band can pull a mark far out, and the centre too.", "Densities of states are of both spins, and are converged to about 5%, except beside narrow peaks and in dips. Those at the Fermi level are averaged over about 0.1 eV, so beside a steep edge they take in its tail.", "The rest of the states lies in shells that aren't named, such as most elements' outer s, or in no orbital, as between the atoms. Most metals' empty p shells aren't projected on, so their neighbours' counts and shares take in part of that weight.", "The remaining notes are on the crystal's structure and ground state.", "r²SCAN can give a metal moments that are too large, or that the real one lacks, and can choose the wrong order."], "structure": {"cell": {"a": 3.553, "c": 10.573}, "sites": [["Mn", "2g", 0, 0, 0.3326], ["Ni", "1c", 0.5, 0.5, 0], ["Ni", "2e", 0, 0.5, 0.5], ["Ni", "2h", 0.5, 0.5, 0.332], ["Ni", "4i", 0, 0.5, 0.1656], ["Ga", "1a", 0, 0, 0]], "relaxed_in": "r²SCAN", "starting_structure": "a calculated one from the Alexandria database"}, "values": {"filled_shells": {"Mn 3d": {"electrons_per_atom": 5.7, "centre_eV": -2.58, "lower_mark_eV": -4.6, "upper_mark_eV": -0.8}, "Ni 3d": {"electrons_per_atom": 8.8, "centre_eV": -2.1, "lower_mark_eV": -4.0, "upper_mark_eV": -0.8}, "Ga 4s": {"electrons_per_atom": 1.3, "centre_eV": -7.56, "lower_mark_eV": -10.0, "upper_mark_eV": -2.4}, "Ga 4p": {"electrons_per_atom": 2.6, "centre_eV": -4.34, "lower_mark_eV": -7.3, "upper_mark_eV": -1.5}}, "states_at_the_fermi_level_per_eV_per_atom": 0.52, "mean_states_per_eV_per_atom_in_ranges_from_the_fermi_level": {"−1.5 to 0 eV": 1.88, "−0.3 to 0 eV": 0.53, "0 to 0.3 eV": 0.54, "0 to 1.5 eV": 0.43}, "shares_at_the_fermi_level_percent": {"Ni 3d": 72, "Mn 3d": 8, "Ga 4p": 4, "Ga 4s": 1, "the rest": 16}, "states_at_the_fermi_level_per_eV_per_atom_of_its_element": {"Mn 3d": 0.25, "Ni 3d": 0.5, "Ga 4s": 0.063, "Ga 4p": 0.22}}, "ground_state": {"method": "r²SCAN", "program": "our DFT code", "energy_above_hull_meV_per_atom": 3, "magnetic_order": "ferromagnetic"}, "notes_on_the_results": {"notes": ["Within 1.5 eV of the Fermi level the density of states, per eV and atom and averaged over about 0.1 eV, is highest (3.11) at −0.85 eV. Within 1.5 eV of the Fermi level it is lowest (0.21) at +0.90 eV."]}, "run_times": {"this_property": ["Our DFT code, r²SCAN single point with density of states (12 atoms, 400 k-points, 2,527-point k-mesh for the density of states, spin-polarised): 67 s on 16 vCPUs (AMD EPYC)."]}}